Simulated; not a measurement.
{"formula": "RbHgFe2Cl6", "space_group": "C2/c", "property": "a calculation that gave no result", "of": {"calculation": "relaxation and ground state"}, "method": {"name": "r²SCAN+U+rVV10 (U = 2.5 eV on Fe)", "program": "dft"}, "structure": {"cell": {"a": 16.131, "b": 14.295, "c": 6.001, "beta": 90.83}, "sites": [["Rb", "4e", 0, 0.1989, 0.25], ["Hg", "4e", 0, 0.571, 0.25], ["Fe", "8f", 0.2266, 0.0807, 0.6581], ["Cl", "8f", 0.1091, 0.1504, 0.7436], ["Cl", "8f", 0.1541, 0.358, 0.2473], ["Cl", "8f", 0.2208, 0.0747, 0.267]], "relaxed_in": null, "starting_structure": "a calculated one from the Alexandria database"}, "notes_on_the_results": {"notes": ["It was stopped before it finished."]}, "run_times": {"relaxation_and_ground_state": ["The learned potential PET-OMat, first guess at the structure, which DFT may not use (20 atoms): 12 s on 4 vCPUs (AMD EPYC).", "r²SCAN+U+rVV10 single point, 48 runs (spin-polarised): from 33 s (20 atoms, 12 k-points, light settings) to 17 min (40 atoms, 24 k-points, light settings) on 16 vCPUs, summing to 4.9 h.", "r²SCAN+U+rVV10 single point, 2 runs (40 atoms, spin-polarised): 47 min (96 k-points) and 47 min (84 k-points) on 32 vCPUs (Intel Xeon).", "r²SCAN+U+rVV10 search for the lowest filling of the orbitals, 6 runs (20 atoms, spin-polarised, light settings): from 3.9 min (6 k-points) to 37 min (9 k-points) on 4 vCPUs, summing to 1.9 h.", "r²SCAN+U+rVV10 single point, 61 runs: from 11 s (20 atoms, 36 k-points, light settings) to 3.9 min (20 atoms, 40 k-points, spin-polarised, light settings) on 16 vCPUs, summing to 49 min.", "r²SCAN+U+rVV10 relaxation, stopped by an error (20 atoms, 30 k-points, spin-polarised, 30 steps): 67 min on 16 vCPUs (Intel Xeon).", "r²SCAN+U+rVV10 relaxation, 8 runs (20 atoms, spin-polarised): from 3.4 min (24 k-points, 2 steps) to 52 min (72 k-points, 15 steps) on 16 vCPUs, summing to 3.6 h.", "r²SCAN+U+rVV10 relaxation, 5 runs (spin-polarised): from 24 min (20 atoms, 168 k-points, 8 steps) to 2.9 h (20 atoms, 72 k-points, 28 steps) on 32 vCPUs, summing to 7.2 h.", "r²SCAN+U+rVV10 relaxation, 20 runs (spin-polarised): from 2.3 min (20 atoms, 72 k-points, 8 steps) to 31 min (20 atoms, 192 k-points, 12 steps) on 16 vCPUs, summing to 2.8 h.", "r²SCAN+U+rVV10 relaxation, with its SCF unconverged, 6 runs (spin-polarised): from 5.9 min (20 atoms, 168 k-points) to 44 min (40 atoms, 36 k-points) on 16 vCPUs, summing to 1.7 h.", "r²SCAN+U+rVV10 relaxation, unfinished, 2 runs (40 atoms, spin-polarised): 5.0 h (36 k-points) and 5.0 h (40 k-points) on 32 vCPUs (Intel Xeon).", "r²SCAN+U+rVV10 single point, with its SCF unconverged (40 atoms, 96 k-points, spin-polarised): 70 min on 16 vCPUs (Intel Xeon).", "Together these used 867 vCPU-hours."]}}